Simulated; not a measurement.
{"formula": "Pd2Ag4Au3", "space_group": "C2/m", "property": "orbital make-up of the electronic states", "method": {"name": "r²SCAN, with Löwdin's projections of the states", "program": "our DFT code", "known_error": "In our tests on 61 crystals, our DFT code and VASP agreed within 0.05 eV on a centre and 1 point on a share nine times in ten, but another choice of orbitals often changes a share by 10 to 60% of itself, and typically moves a centre by 0.1 eV, or by 0.3 for an early metal's d and 0.7 for a metal's p."}, "notes": ["Our DFT code projects the states on free atoms' orbitals, made orthogonal by Löwdin's method, and our own script averages over energy, so counts and shares are approximate.", "A shell's centre is the mean energy of the middle 80% of its filled states, over all its element's atoms, and its marks are the means around their 10% and 90% points. Its count includes its share of the bonds, so a formally empty shell has one too.", "Energies are from the Fermi level, and states are counted down to −12 eV. A shell may have gaps between its marks, so its centre is a mean and needn't be a level. Weight in a distant band can pull a mark far out, and the centre too.", "Densities of states are of both spins, and are converged to about 5%, except beside narrow peaks and in dips. Those at the Fermi level are averaged over about 0.1 eV, so beside a steep edge they take in its tail.", "These states are calculated without spin–orbit coupling, which would split Au 5d."], "caution": "Some of these results are doubtful; see the notes after them.", "structure": {"cell": {"a": 12.274, "b": 4.11, "c": 6.324, "beta": 109.03}, "sites": [["Pd", "4i", 0.3329, 0, 0.0002], ["Ag", "4i", 0.2226, 0, 0.3294], ["Ag", "4i", 0.4449, 0, 0.6692], ["Au", "2a", 0, 0, 0], ["Au", "4i", 0.1135, 0, 0.672]], "relaxed_in": "r²SCAN", "starting_structure": "a calculated one from the Alexandria database"}, "values": {"filled_shells": {"Pd 4d": {"electrons_per_atom": 9.5, "centre_eV": -2.12, "lower_mark_eV": -4.7, "upper_mark_eV": -1.0}, "Ag 4d": {"electrons_per_atom": 9.9, "centre_eV": -4.53, "lower_mark_eV": -6.0, "upper_mark_eV": -2.8}, "Au 5d": {"electrons_per_atom": 9.8, "centre_eV": -4.2, "lower_mark_eV": -5.9, "upper_mark_eV": -2.1}}, "states_at_the_fermi_level_per_eV_per_atom": 0.27, "mean_states_per_eV_per_atom_in_ranges_from_the_fermi_level": {"−1.5 to 0 eV": 0.82, "−0.3 to 0 eV": 0.27, "0 to 0.3 eV": 0.26, "0 to 1.5 eV": 0.26}, "shares_at_the_fermi_level_percent": {"Pd 4d": 23, "Au 5d": 9, "Ag 4d": 8, "the rest": 60}, "states_at_the_fermi_level_per_eV_per_atom_of_its_element": {"Pd 4d": 0.27, "Ag 4d": 0.048, "Au 5d": 0.072}}, "ground_state": {"method": "r²SCAN", "program": "our DFT code", "energy_above_hull_meV_per_atom": 4, "magnetic_order": "none"}, "notes_on_the_results": {"notes": ["Within 1.5 eV of the Fermi level the density of states, per eV and atom and averaged over about 0.1 eV, is highest (2.06) at −1.25 eV. Within 1.5 eV of the Fermi level it is lowest (0.24) at +0.40 eV.", "The rest of the states lies in shells that aren't named, such as most elements' outer s, or in no orbital, as between the atoms. At the Fermi level it is so large that the named shells are a poor description. Most metals' empty p shells aren't projected on, so their neighbours' counts and shares take in part of that weight."]}, "run_times": {"this_property": ["Our DFT code, r²SCAN single point with density of states (9 atoms, 486 k-points, 3,179-point k-mesh for the density of states): 59 s on 16 vCPUs (AMD EPYC)."]}}